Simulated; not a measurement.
{"material": "amorphous Ba₀.₆Zr₀.₄O₁.₄ on GaN", "family": "amorphous insulators on GaN and silicon carbide", "design": {"channel": "GaN", "host": "Ba", "guest": "Zr", "share": 0.4, "nitrogen": 0}, "what": "one periodic stack of amorphous Ba₀.₆Zr₀.₄O₁.₄ and GaN(0001), with two interfaces", "formula": "Ba24Ga120Zr16H18N120O65", "method": "Quenched from the melt with the learned potential PET-MAD, and partly relaxed in r²SCAN with the channel's inner planes held. The barriers use this stack's line-up, HSE06 edges for the channel, and dielectric-dependent PBE0 edges for the vibrating glass. The channel is two mirrored halves, whose backs are capped with hydrogen and face each other across a gap.", "check_against_measurements": {"summary": "Barriers for holes were compared with 18 photoemission values from three groups, mostly of simple oxides on GaN. A change of insulator within one group's values was 0.63 eV off, against 1.03 eV for predicting no change, but among the metal oxides alone it was hardly better than predicting no change. Barriers for electrons failed the same check (1.6 eV off, no better than no change), and oxynitrides, the interface's own dipole and the other properties are unchecked.", "properties": {"barrier for holes": {"bar": "missed, with an error in a change of 0.63 eV, where 0.5 was allowed and predicting no change gives 1.03", "least_change_taken_as_resolved": "0.65 eV"}}, "failed": {"barrier for electrons": "an error in a change of 1.63 eV, against a bar of 0.50 and 1.60 for predicting no change"}}, "known_limit": "Against 12 measured cases on GaN and SiC, ten of this method's conduction edges were within about 0.8 eV, as often high as low. MgO's was about 3 eV too low, and that of an oxide of Al and Ti 1.5 eV too high. So a change in the barrier for electrons between insulators was no better than predicting none.", "caveats": ["By our own rule, a cell is partly crystallised if its cations' strongest Bragg peak is over half a perfect crystal's. Glassy ones have 0.15 to 0.4 of it, and some lie between.", "The hybrid's gaps of these glasses can miss those of real films by about 2 eV either way. Silica's is 9.9 eV against a measured 8.9 (Afanas'ev and Stesmans, 2000), and MgO's barriers on GaN are 2.3 eV for holes and 0.1 for electrons, against a measured 1.2 and 2.8 (Supardan and colleagues, 2019)."], "quench_ps": 13.8, "partly_crystallised": false, "strongest_bragg_peak_of_the_cations": 0.333, "barriers_ev": {"electrons": 1.171, "holes": 0.84}, "r2scan_gap_at_one_k_point_ev": 2.295, "largest_force_left_ev_angstrom": 0.156, "structure_from_learned_potential": {"lattice_angstrom": [[9.567, 5.524, 0.0], [-9.567, 5.524, 0.0], [0.0, 0.0, 50.131]], "sites_fractional": [["Ga", 0.9987, 0.4979, 0.5627], ["Ga", 0.1682, 0.8369, 0.5596], ["Ga", 0.0029, 0.0032, 0.5522], ["Ga", 0.159, 0.3227, 0.5636], ["Ga", 0.3302, 0.6665, 0.5619], ["Ga", 0.341, 0.1711, 0.5605], ["Ga", 0.4985, 0.5025, 0.5614], ["Ga", 0.6611, 0.8323, 0.5603], ["Ga", 0.5038, 0.0035, 0.5588], ["Ga", 0.6682, 0.3445, 0.5596], ["Ga", 0.8325, 0.6692, 0.5597], ["Ga", 0.837, 0.1711, 0.5511], ["N", 0.1638, 0.6664, 0.548], ["N", 0.3361, 0.0027, 0.5467], ["N", 0.1711, 0.1677, 0.5464], ["N", 0.3257, 0.496, 0.5494], ["N", 0.4969, 0.8325, 0.5468], ["N", 0.5006, 0.3389, 0.5462], ["N", 0.6656, 0.6687, 0.5468], ["N", 0.8326, 0.0, 0.5464], ["N", 0.6695, 0.1726, 0.5467], ["N", 0.8386, 0.5063, 0.547], ["N", 0.0013, 0.8353, 0.5464], ["N", 0.0042, 0.3364, 0.5464], ["Ga", 0.1665, 0.6661, 0.5089], ["Ga", 0.3332, 0.0006, 0.508], ["Ga", 0.1701, 0.1698, 0.5074], ["Ga", 0.3327, 0.4998, 0.5095], ["Ga", 0.4985, 0.8322, 0.5081], ["Ga", 0.5, 0.3347, 0.508], ["Ga", 0.6659, 0.6657, 0.5082], ["Ga", 0.8314, 0.9977, 0.5061], ["Ga", 0.6645, 0.1676, 0.507], ["Ga", 0.8347, 0.5008, 0.5084], ["Ga", 0.0003, 0.8311, 0.507], ["Ga", 0.0041, 0.3374, 0.5074], ["N", 0.0, 0.5, 0.4951], ["N", 0.1667, 0.8333, 0.4951], ["N", 0.0, 0.0, 0.4951], ["N", 0.1667, 0.3333, 0.4951], ["N", 0.3333, 0.6667, 0.4951], ["N", 0.3333, 0.1667, 0.4951], ["N", 0.5, 0.5, 0.4951], ["N", 0.6667, 0.8333, 0.4951], ["N", 0.5, 0.0, 0.4951], ["N", 0.6667, 0.3333, 0.4951], ["N", 0.8333, 0.6667, 0.4951], ["N", 0.8333, 0.1667, 0.4951], ["Ga", 0.0, 0.5, 0.4561], ["Ga", 0.1667, 0.8333, 0.4561], ["Ga", 0.0, 0.0, 0.4561], ["Ga", 0.1667, 0.3333, 0.4561], ["Ga", 0.3333, 0.6667, 0.4561], ["Ga", 0.3333, 0.1667, 0.4561], ["Ga", 0.5, 0.5, 0.4561], ["Ga", 0.6667, 0.8333, 0.4561], ["Ga", 0.5, 0.0, 0.4561], ["Ga", 0.6667, 0.3333, 0.4561], ["Ga", 0.8333, 0.6667, 0.4561], ["Ga", 0.8333, 0.1667, 0.4561], ["N", 0.1667, 0.6667, 0.4433], ["N", 0.3333, 1.0, 0.4433], ["N", 0.1667, 0.1667, 0.4433], ["N", 0.3333, 0.5, 0.4433], ["N", 0.5, 0.8333, 0.4433], ["N", 0.5, 0.3333, 0.4433], ["N", 0.6667, 0.6667, 0.4433], ["N", 0.8333, 1.0, 0.4433], ["N", 0.6667, 0.1667, 0.4433], ["N", 0.8333, 0.5, 0.4433], ["N", 0.0, 0.8333, 0.4433], ["N", 1.0, 0.3333, 0.4433], ["Ga", 0.1667, 0.6667, 0.4043], ["Ga", 0.3333, 1.0, 0.4043], ["Ga", 0.1667, 0.1667, 0.4043], ["Ga", 0.3333, 0.5, 0.4043], ["Ga", 0.5, 0.8333, 0.4043], ["Ga", 0.5, 0.3333, 0.4043], ["Ga", 0.6667, 0.6667, 0.4043], ["Ga", 0.8333, 1.0, 0.4043], ["Ga", 0.6667, 0.1667, 0.4043], ["Ga", 0.8333, 0.5, 0.4043], ["Ga", 0.0, 0.8333, 0.4043], ["Ga", 1.0, 0.3333, 0.4043], ["N", 0.0, 0.5, 0.3915], ["N", 0.1667, 0.8333, 0.3915], ["N", 0.0, 0.0, 0.3915], ["N", 0.1667, 0.3333, 0.3915], ["N", 0.3333, 0.6667, 0.3915], ["N", 0.3333, 0.1667, 0.3915], ["N", 0.5, 0.5, 0.3915], ["N", 0.6667, 0.8333, 0.3915], ["N", 0.5, 0.0, 0.3915], ["N", 0.6667, 0.3333, 0.3915], ["N", 0.8333, 0.6667, 0.3915], ["N", 0.8333, 0.1667, 0.3915], ["Ga", 0.0, 0.5, 0.3525], ["Ga", 0.1667, 0.8333, 0.3525], ["Ga", 0.0, 0.0, 0.3525], ["Ga", 0.1667, 0.3333, 0.3525], ["Ga", 0.3333, 0.6667, 0.3525], ["Ga", 0.3333, 0.1667, 0.3525], ["Ga", 0.5, 0.5, 0.3525], ["Ga", 0.6667, 0.8333, 0.3525], ["Ga", 0.5, 0.0, 0.3525], ["Ga", 0.6667, 0.3333, 0.3525], ["Ga", 0.8333, 0.6667, 0.3525], ["Ga", 0.8333, 0.1667, 0.3525], ["N", 0.1667, 0.6667, 0.3397], ["N", 0.3333, 1.0, 0.3397], ["N", 0.1667, 0.1667, 0.3397], ["N", 0.3333, 0.5, 0.3397], ["N", 0.5, 0.8333, 0.3397], ["N", 0.5, 0.3333, 0.3397], ["N", 0.6667, 0.6667, 0.3397], ["N", 0.8333, 1.0, 0.3397], ["N", 0.6667, 0.1667, 0.3397], ["N", 0.8333, 0.5, 0.3397], ["N", 0.0, 0.8333, 0.3397], ["N", 1.0, 0.3333, 0.3397], ["H", 0.3333, 1.0, 0.3193], ["H", 0.1667, 0.1667, 0.3193], ["H", 0.3333, 0.5, 0.3193], ["H", 0.5, 0.8333, 0.3193], ["H", 0.6667, 0.6667, 0.3193], ["H", 0.6667, 0.1667, 0.3193], ["H", 0.8333, 0.5, 0.3193], ["H", 0.0, 0.8333, 0.3193], ["H", 1.0, 0.3333, 0.3193], ["Ga", 0.9937, 0.4964, 0.9956], ["Ga", 0.1842, 0.8373, 0.9972], ["Ga", 0.9974, 0.9987, 0.9996], ["Ga", 0.1625, 0.332, 0.9995], ["Ga", 0.3323, 0.6673, 0.0095], ["Ga", 0.3384, 0.1777, 0.9993], ["Ga", 0.5029, 0.5238, 0.0015], ["Ga", 0.6472, 0.8157, 0.0015], ["Ga", 0.5183, 0.0067, 0.0011], ["Ga", 0.6669, 0.3379, 0.9963], ["Ga", 0.8345, 0.6712, 0.9973], ["Ga", 0.8086, 0.1468, 0.0], ["N", 0.1615, 0.6624, 0.0127], ["N", 0.3457, 0.0095, 0.011], ["N", 0.1652, 0.1661, 0.0126], ["N", 0.3273, 0.4974, 0.0147], ["N", 0.4962, 0.8348, 0.0156], ["N", 0.503, 0.3486, 0.0107], ["N", 0.6758, 0.67, 0.0153], ["N", 0.8242, 0.9885, 0.0121], ["N", 0.6671, 0.1794, 0.0146], ["N", 0.8338, 0.5036, 0.0106], ["N", 0.0103, 0.8358, 0.0101], ["N", 0.9879, 0.3234, 0.0099], ["Ga", 0.1622, 0.6658, 0.0521], ["Ga", 0.3348, 0.0014, 0.0508], ["Ga", 0.1667, 0.1663, 0.0515], ["Ga", 0.3326, 0.497, 0.0535], ["Ga", 0.5018, 0.8358, 0.054], ["Ga", 0.5018, 0.3354, 0.0506], ["Ga", 0.6689, 0.6669, 0.0529], ["Ga", 0.833, 0.9989, 0.0515], ["Ga", 0.6674, 0.1696, 0.0525], ["Ga", 0.8327, 0.5001, 0.05], ["Ga", 0.0009, 0.833, 0.0503], ["Ga", 0.9978, 0.3325, 0.0503], ["N", 0.0, 0.5, 0.0646], ["N", 0.1667, 0.8333, 0.0646], ["N", 0.0, 0.0, 0.0646], ["N", 0.1667, 0.3333, 0.0646], ["N", 0.3333, 0.6667, 0.0646], ["N", 0.3333, 0.1667, 0.0646], ["N", 0.5, 0.5, 0.0646], ["N", 0.6667, 0.8333, 0.0646], ["N", 0.5, 0.0, 0.0646], ["N", 0.6667, 0.3333, 0.0646], ["N", 0.8333, 0.6667, 0.0646], ["N", 0.8333, 0.1667, 0.0646], ["Ga", 0.0, 0.5, 0.1036], ["Ga", 0.1667, 0.8333, 0.1036], ["Ga", 0.0, 0.0, 0.1036], ["Ga", 0.1667, 0.3333, 0.1036], ["Ga", 0.3333, 0.6667, 0.1036], ["Ga", 0.3333, 0.1667, 0.1036], ["Ga", 0.5, 0.5, 0.1036], ["Ga", 0.6667, 0.8333, 0.1036], ["Ga", 0.5, 0.0, 0.1036], ["Ga", 0.6667, 0.3333, 0.1036], ["Ga", 0.8333, 0.6667, 0.1036], ["Ga", 0.8333, 0.1667, 0.1036], ["N", 0.1667, 0.6667, 0.1164], ["N", 0.3333, 1.0, 0.1164], ["N", 0.1667, 0.1667, 0.1164], ["N", 0.3333, 0.5, 0.1164], ["N", 0.5, 0.8333, 0.1164], ["N", 0.5, 0.3333, 0.1164], ["N", 0.6667, 0.6667, 0.1164], ["N", 0.8333, 1.0, 0.1164], ["N", 0.6667, 0.1667, 0.1164], ["N", 0.8333, 0.5, 0.1164], ["N", 0.0, 0.8333, 0.1164], ["N", 1.0, 0.3333, 0.1164], ["Ga", 0.1667, 0.6667, 0.1554], ["Ga", 0.3333, 1.0, 0.1554], ["Ga", 0.1667, 0.1667, 0.1554], ["Ga", 0.3333, 0.5, 0.1554], ["Ga", 0.5, 0.8333, 0.1554], ["Ga", 0.5, 0.3333, 0.1554], ["Ga", 0.6667, 0.6667, 0.1554], ["Ga", 0.8333, 1.0, 0.1554], ["Ga", 0.6667, 0.1667, 0.1554], ["Ga", 0.8333, 0.5, 0.1554], ["Ga", 0.0, 0.8333, 0.1554], ["Ga", 1.0, 0.3333, 0.1554], ["N", 0.0, 0.5, 0.1682], ["N", 0.1667, 0.8333, 0.1682], ["N", 0.0, 0.0, 0.1682], ["N", 0.1667, 0.3333, 0.1682], ["N", 0.3333, 0.6667, 0.1682], ["N", 0.3333, 0.1667, 0.1682], ["N", 0.5, 0.5, 0.1682], ["N", 0.6667, 0.8333, 0.1682], ["N", 0.5, 0.0, 0.1682], ["N", 0.6667, 0.3333, 0.1682], ["N", 0.8333, 0.6667, 0.1682], ["N", 0.8333, 0.1667, 0.1682], ["Ga", 0.0, 0.5, 0.2072], ["Ga", 0.1667, 0.8333, 0.2072], ["Ga", 0.0, 0.0, 0.2072], ["Ga", 0.1667, 0.3333, 0.2072], ["Ga", 0.3333, 0.6667, 0.2072], ["Ga", 0.3333, 0.1667, 0.2072], ["Ga", 0.5, 0.5, 0.2072], ["Ga", 0.6667, 0.8333, 0.2072], ["Ga", 0.5, 0.0, 0.2072], ["Ga", 0.6667, 0.3333, 0.2072], ["Ga", 0.8333, 0.6667, 0.2072], ["Ga", 0.8333, 0.1667, 0.2072], ["N", 0.1667, 0.6667, 0.22], ["N", 0.3333, 1.0, 0.22], ["N", 0.1667, 0.1667, 0.22], ["N", 0.3333, 0.5, 0.22], ["N", 0.5, 0.8333, 0.22], ["N", 0.5, 0.3333, 0.22], ["N", 0.6667, 0.6667, 0.22], ["N", 0.8333, 1.0, 0.22], ["N", 0.6667, 0.1667, 0.22], ["N", 0.8333, 0.5, 0.22], ["N", 0.0, 0.8333, 0.22], ["N", 1.0, 0.3333, 0.22], ["H", 0.3333, 1.0, 0.2403], ["H", 0.1667, 0.1667, 0.2403], ["H", 0.3333, 0.5, 0.2403], ["H", 0.5, 0.8333, 0.2403], ["H", 0.6667, 0.6667, 0.2403], ["H", 0.6667, 0.1667, 0.2403], ["H", 0.8333, 0.5, 0.2403], ["H", 0.0, 0.8333, 0.2403], ["H", 1.0, 0.3333, 0.2403], ["Zr", 0.9888, 0.4145, 0.6937], ["O", 0.7421, 0.4812, 0.895], ["O", 0.8053, 0.8365, 0.6472], ["Ba", 0.9749, 0.6251, 0.6293], ["O", 0.4075, 0.0215, 0.7022], ["O", 0.6686, 0.8459, 0.596], ["O", 0.521, 0.7828, 0.7998], ["O", 0.2439, 0.8328, 0.9629], ["O", 0.5124, 0.5224, 0.5978], ["O", 0.1721, 0.033, 0.9188], ["Zr", 0.6666, 0.752, 0.8216], ["Ba", 0.7942, 0.6662, 0.6823], ["O", 0.5273, 0.2551, 0.7434], ["O", 0.669, 0.3583, 0.5952], ["Zr", 0.212, 0.4205, 0.8875], ["O", 0.7258, 0.7389, 0.8968], ["Ba", 0.8389, 0.0328, 0.692], ["Ba", 0.7511, 0.216, 0.6184], ["O", 0.3544, 0.189, 0.5962], ["O", 0.0383, 0.4283, 0.7337], ["O", 0.1793, 0.8559, 0.5965], ["O", 0.4326, 0.2679, 0.806], ["Ba", 0.1644, 0.686, 0.8513], ["O", 0.6222, 0.8601, 0.85], ["Zr", 0.508, 0.345, 0.6219], ["Ba", 0.5975, 0.2763, 0.6877], ["O", 0.3381, 0.5924, 0.8606], ["O", 0.6316, 0.5834, 0.7967], ["O", 0.8331, 0.5161, 0.8388], ["Ba", 0.3001, 0.4361, 0.8171], ["O", 0.7526, 0.7966, 0.7183], ["O", 0.069, 0.1614, 0.8024], ["Ba", 0.2055, 0.0186, 0.8043], ["O", 0.1111, 0.504, 0.8126], ["O", 0.4136, 0.4507, 0.7589], ["Zr", 0.5303, 0.967, 0.8091], ["O", 0.7915, 0.229, 0.7029], ["O", 0.7495, 0.448, 0.7787], ["Ba", 0.9916, 0.8503, 0.7403], ["O", 0.6304, 0.115, 0.8397], ["Ba", 0.8525, 0.342, 0.922], ["O", 0.2255, 0.0724, 0.7525], ["Zr", 0.5251, 0.6876, 0.8806], ["O", 0.6504, 0.019, 0.9733], ["Zr", 0.8384, 0.613, 0.8045], ["Zr", 0.3764, 0.0353, 0.7412], ["Ba", 0.0207, 0.0401, 0.8789], ["O", 0.8265, 0.1181, 0.8868], ["O", 0.5308, 0.8511, 0.9019], ["Zr", 0.1623, 0.1688, 0.944], ["O", 0.0121, 0.5152, 0.9595], ["O", 0.477, 0.0004, 0.7717], ["Ba", 0.0271, 0.7627, 0.9332], ["O", 0.8079, 0.6891, 0.9616], ["O", 0.2234, 0.8256, 0.7332], ["Ba", 0.5784, 0.7221, 0.7529], ["O", 0.0639, 0.8428, 0.6878], ["O", 0.5603, 0.2199, 0.6415], ["O", 0.2958, 0.8572, 0.6503], ["O", 0.3254, 0.6892, 0.5989], ["Ba", 0.149, 0.0806, 0.6273], ["Ba", 0.5703, 0.3032, 0.8554], ["Ba", 0.9199, 0.2913, 0.8339], ["O", 0.3398, 0.3064, 0.6443], ["Zr", 0.2276, 0.8222, 0.6906], ["O", 0.8678, 0.4672, 0.6717], ["O", 0.1613, 0.6187, 0.6853], ["O", 0.9472, 0.0963, 0.7428], ["O", 0.2003, 0.3569, 0.9639], ["Ba", 0.7777, 0.2625, 0.7523], ["O", 0.099, 0.5061, 0.896], ["Ba", 0.2667, 0.6017, 0.9458], ["Ba", 0.5965, 0.4873, 0.9371], ["O", 0.0562, 0.2963, 0.6768], ["O", 0.9881, 0.0259, 0.9629], ["Ba", 0.1622, 0.6278, 0.7685], ["O", 0.6565, 0.3133, 0.96], ["Zr", 0.902, 0.0564, 0.7811], ["O", 0.5269, 0.6698, 0.9738], ["O", 0.5711, 0.1471, 0.8939], ["Ba", 0.2298, 0.452, 0.6325], ["Ba", 0.1939, 0.2891, 0.7306], ["O", 0.0052, 0.7708, 0.8798], ["O", 0.1504, 0.2907, 0.8566], ["Ba", 0.734, 0.8824, 0.9401], ["Zr", 0.8101, 0.6481, 0.8712], ["O", 0.1085, 0.2557, 0.5973], ["O", 0.8532, 0.7713, 0.8329], ["O", 0.8486, 0.7069, 0.5956], ["Zr", 0.3485, 0.8678, 0.6132], ["O", 0.3391, 0.1962, 0.9625], ["O", 0.9883, 0.4643, 0.5982], ["O", 0.0174, 0.735, 0.7866], ["O", 0.6496, 0.5367, 0.6419], ["Zr", 0.6984, 0.7084, 0.6174], ["Zr", 0.633, 0.0259, 0.8766], ["O", 0.8067, 0.852, 0.7856], ["O", 0.5191, 0.0147, 0.5954], ["O", 0.3466, 0.9076, 0.8241], ["O", 0.116, 0.2515, 0.9125], ["Zr", 0.5331, 0.3793, 0.7751], ["Ba", 0.4371, 0.0614, 0.9379], ["O", 0.5951, 0.5968, 0.8512], ["O", 0.4075, 0.525, 0.9071], ["O", 0.762, 0.1048, 0.7934]]}, "structure_after_r2scan": {"lattice_angstrom": [[9.567, 5.524, 0.0], [-9.567, 5.524, 0.0], [0.0, 0.0, 50.131]], "sites_fractional": [["Ga", 0.9999, 0.4993, 0.5628], ["Ga", 0.1702, 0.8374, 0.5604], ["Ga", 0.0024, 0.0027, 0.5527], ["Ga", 0.1598, 0.3252, 0.5632], ["Ga", 0.3325, 0.6691, 0.5613], ["Ga", 0.3398, 0.1701, 0.5606], ["Ga", 0.4988, 0.5021, 0.5619], ["Ga", 0.6628, 0.8312, 0.5613], ["Ga", 0.5066, 0.0042, 0.5596], ["Ga", 0.6676, 0.3427, 0.5601], ["Ga", 0.8339, 0.6676, 0.5602], ["Ga", 0.8371, 0.1713, 0.552], ["N", 0.1652, 0.6678, 0.5479], ["N", 0.3377, 0.0024, 0.547], ["N", 0.1705, 0.168, 0.5465], ["N", 0.3276, 0.4978, 0.5493], ["N", 0.5006, 0.8338, 0.547], ["N", 0.5002, 0.3383, 0.5466], ["N", 0.6671, 0.6679, 0.5472], ["N", 0.8323, 0.9998, 0.5467], ["N", 0.67, 0.1728, 0.5466], ["N", 0.838, 0.5045, 0.5471], ["N", 0.0025, 0.8352, 0.5469], ["N", 0.0039, 0.3367, 0.5464], ["Ga", 0.1666, 0.6664, 0.509], ["Ga", 0.3336, 0.0004, 0.5084], ["Ga", 0.17, 0.1697, 0.5076], ["Ga", 0.333, 0.5, 0.5095], ["Ga", 0.4993, 0.8325, 0.5084], ["Ga", 0.5001, 0.3348, 0.5083], ["Ga", 0.666, 0.6657, 0.5086], ["Ga", 0.8311, 0.9978, 0.5065], ["Ga", 0.6646, 0.1677, 0.5073], ["Ga", 0.8345, 0.5005, 0.5086], ["Ga", 0.0004, 0.831, 0.5074], ["Ga", 0.0037, 0.3372, 0.5076], ["N", 0.0, 0.5, 0.4951], ["N", 0.1667, 0.8333, 0.4951], ["N", 0.0, 0.0, 0.4951], ["N", 0.1667, 0.3333, 0.4951], ["N", 0.3333, 0.6667, 0.4951], ["N", 0.3333, 0.1667, 0.4951], ["N", 0.5, 0.5, 0.4951], ["N", 0.6667, 0.8333, 0.4951], ["N", 0.5, 0.0, 0.4951], ["N", 0.6667, 0.3333, 0.4951], ["N", 0.8333, 0.6667, 0.4951], ["N", 0.8333, 0.1667, 0.4951], ["Ga", 0.0, 0.5, 0.4561], ["Ga", 0.1667, 0.8333, 0.4561], ["Ga", 0.0, 0.0, 0.4561], ["Ga", 0.1667, 0.3333, 0.4561], ["Ga", 0.3333, 0.6667, 0.4561], ["Ga", 0.3333, 0.1667, 0.4561], ["Ga", 0.5, 0.5, 0.4561], ["Ga", 0.6667, 0.8333, 0.4561], ["Ga", 0.5, 0.0, 0.4561], ["Ga", 0.6667, 0.3333, 0.4561], ["Ga", 0.8333, 0.6667, 0.4561], ["Ga", 0.8333, 0.1667, 0.4561], ["N", 0.1667, 0.6667, 0.4433], ["N", 0.3333, 1.0, 0.4433], ["N", 0.1667, 0.1667, 0.4433], ["N", 0.3333, 0.5, 0.4433], ["N", 0.5, 0.8333, 0.4433], ["N", 0.5, 0.3333, 0.4433], ["N", 0.6667, 0.6667, 0.4433], ["N", 0.8333, 1.0, 0.4433], ["N", 0.6667, 0.1667, 0.4433], ["N", 0.8333, 0.5, 0.4433], ["N", 0.0, 0.8333, 0.4433], ["N", 1.0, 0.3333, 0.4433], ["Ga", 0.1667, 0.6667, 0.4043], ["Ga", 0.3333, 1.0, 0.4043], ["Ga", 0.1667, 0.1667, 0.4043], ["Ga", 0.3333, 0.5, 0.4043], ["Ga", 0.5, 0.8333, 0.4043], ["Ga", 0.5, 0.3333, 0.4043], ["Ga", 0.6667, 0.6667, 0.4043], ["Ga", 0.8333, 1.0, 0.4043], ["Ga", 0.6667, 0.1667, 0.4043], ["Ga", 0.8333, 0.5, 0.4043], ["Ga", 0.0, 0.8333, 0.4043], ["Ga", 1.0, 0.3333, 0.4043], ["N", 0.0, 0.5, 0.3915], ["N", 0.1667, 0.8333, 0.3915], ["N", 0.0, 0.0, 0.3915], ["N", 0.1667, 0.3333, 0.3915], ["N", 0.3333, 0.6667, 0.3915], ["N", 0.3333, 0.1667, 0.3915], ["N", 0.5, 0.5, 0.3915], ["N", 0.6667, 0.8333, 0.3915], ["N", 0.5, 0.0, 0.3915], ["N", 0.6667, 0.3333, 0.3915], ["N", 0.8333, 0.6667, 0.3915], ["N", 0.8333, 0.1667, 0.3915], ["Ga", 0.0, 0.5, 0.3525], ["Ga", 0.1667, 0.8333, 0.3525], ["Ga", 0.0, 0.0, 0.3525], ["Ga", 0.1667, 0.3333, 0.3525], ["Ga", 0.3333, 0.6667, 0.3525], ["Ga", 0.3333, 0.1667, 0.3525], ["Ga", 0.5, 0.5, 0.3525], ["Ga", 0.6667, 0.8333, 0.3525], ["Ga", 0.5, 0.0, 0.3525], ["Ga", 0.6667, 0.3333, 0.3525], ["Ga", 0.8333, 0.6667, 0.3525], ["Ga", 0.8333, 0.1667, 0.3525], ["N", 0.1667, 0.6667, 0.3397], ["N", 0.3333, 1.0, 0.3397], ["N", 0.1667, 0.1667, 0.3397], ["N", 0.3333, 0.5, 0.3397], ["N", 0.5, 0.8333, 0.3397], ["N", 0.5, 0.3333, 0.3397], ["N", 0.6667, 0.6667, 0.3397], ["N", 0.8333, 1.0, 0.3397], ["N", 0.6667, 0.1667, 0.3397], ["N", 0.8333, 0.5, 0.3397], ["N", 0.0, 0.8333, 0.3397], ["N", 1.0, 0.3333, 0.3397], ["H", 0.3333, 1.0, 0.3193], ["H", 0.1667, 0.1667, 0.3193], ["H", 0.3333, 0.5, 0.3193], ["H", 0.5, 0.8333, 0.3193], ["H", 0.6667, 0.6667, 0.3193], ["H", 0.6667, 0.1667, 0.3193], ["H", 0.8333, 0.5, 0.3193], ["H", 0.0, 0.8333, 0.3193], ["H", 1.0, 0.3333, 0.3193], ["Ga", 0.9939, 0.4959, 0.9957], ["Ga", 0.1817, 0.8306, 0.9972], ["Ga", 0.9961, 0.9935, 0.0002], ["Ga", 0.16, 0.3279, 0.9996], ["Ga", 0.3444, 0.6643, 0.0039], ["Ga", 0.3372, 0.1758, 0.9988], ["Ga", 0.4969, 0.5196, 0.0022], ["Ga", 0.6482, 0.8309, 0.0009], ["Ga", 0.5166, 0.0034, 0.0018], ["Ga", 0.6664, 0.3333, 0.9964], ["Ga", 0.8258, 0.6667, 0.9974], ["Ga", 0.8131, 0.1462, 0.0011], ["N", 0.1686, 0.6586, 0.0114], ["N", 0.3434, 0.007, 0.0104], ["N", 0.1642, 0.1622, 0.0125], ["N", 0.3221, 0.4897, 0.0153], ["N", 0.4933, 0.8346, 0.0167], ["N", 0.5032, 0.3465, 0.0106], ["N", 0.669, 0.6745, 0.014], ["N", 0.8299, 0.9907, 0.0135], ["N", 0.6672, 0.1754, 0.0145], ["N", 0.8317, 0.5017, 0.0106], ["N", 0.0064, 0.8288, 0.0101], ["N", 0.9876, 0.3233, 0.0103], ["Ga", 0.1657, 0.6649, 0.0509], ["Ga", 0.3345, 0.0008, 0.0506], ["Ga", 0.1665, 0.1663, 0.0513], ["Ga", 0.3317, 0.498, 0.0533], ["Ga", 0.4998, 0.8339, 0.0541], ["Ga", 0.5014, 0.3353, 0.0506], ["Ga", 0.6683, 0.6679, 0.0522], ["Ga", 0.8332, 0.9988, 0.0521], ["Ga", 0.6671, 0.1689, 0.0525], ["Ga", 0.833, 0.4999, 0.05], ["Ga", 0.0008, 0.8319, 0.0503], ["Ga", 0.9981, 0.3327, 0.0504], ["N", 0.0, 0.5, 0.0646], ["N", 0.1667, 0.8333, 0.0646], ["N", 0.0, 0.0, 0.0646], ["N", 0.1667, 0.3333, 0.0646], ["N", 0.3333, 0.6667, 0.0646], ["N", 0.3333, 0.1667, 0.0646], ["N", 0.5, 0.5, 0.0646], ["N", 0.6667, 0.8333, 0.0646], ["N", 0.5, 0.0, 0.0646], ["N", 0.6667, 0.3333, 0.0646], ["N", 0.8333, 0.6667, 0.0646], ["N", 0.8333, 0.1667, 0.0646], ["Ga", 0.0, 0.5, 0.1036], ["Ga", 0.1667, 0.8333, 0.1036], ["Ga", 0.0, 0.0, 0.1036], ["Ga", 0.1667, 0.3333, 0.1036], ["Ga", 0.3333, 0.6667, 0.1036], ["Ga", 0.3333, 0.1667, 0.1036], ["Ga", 0.5, 0.5, 0.1036], ["Ga", 0.6667, 0.8333, 0.1036], ["Ga", 0.5, 0.0, 0.1036], ["Ga", 0.6667, 0.3333, 0.1036], ["Ga", 0.8333, 0.6667, 0.1036], ["Ga", 0.8333, 0.1667, 0.1036], ["N", 0.1667, 0.6667, 0.1164], ["N", 0.3333, 1.0, 0.1164], ["N", 0.1667, 0.1667, 0.1164], ["N", 0.3333, 0.5, 0.1164], ["N", 0.5, 0.8333, 0.1164], ["N", 0.5, 0.3333, 0.1164], ["N", 0.6667, 0.6667, 0.1164], ["N", 0.8333, 1.0, 0.1164], ["N", 0.6667, 0.1667, 0.1164], ["N", 0.8333, 0.5, 0.1164], ["N", 0.0, 0.8333, 0.1164], ["N", 1.0, 0.3333, 0.1164], ["Ga", 0.1667, 0.6667, 0.1554], ["Ga", 0.3333, 1.0, 0.1554], ["Ga", 0.1667, 0.1667, 0.1554], ["Ga", 0.3333, 0.5, 0.1554], ["Ga", 0.5, 0.8333, 0.1554], ["Ga", 0.5, 0.3333, 0.1554], ["Ga", 0.6667, 0.6667, 0.1554], ["Ga", 0.8333, 1.0, 0.1554], ["Ga", 0.6667, 0.1667, 0.1554], ["Ga", 0.8333, 0.5, 0.1554], ["Ga", 0.0, 0.8333, 0.1554], ["Ga", 1.0, 0.3333, 0.1554], ["N", 0.0, 0.5, 0.1682], ["N", 0.1667, 0.8333, 0.1682], ["N", 0.0, 0.0, 0.1682], ["N", 0.1667, 0.3333, 0.1682], ["N", 0.3333, 0.6667, 0.1682], ["N", 0.3333, 0.1667, 0.1682], ["N", 0.5, 0.5, 0.1682], ["N", 0.6667, 0.8333, 0.1682], ["N", 0.5, 0.0, 0.1682], ["N", 0.6667, 0.3333, 0.1682], ["N", 0.8333, 0.6667, 0.1682], ["N", 0.8333, 0.1667, 0.1682], ["Ga", 0.0, 0.5, 0.2072], ["Ga", 0.1667, 0.8333, 0.2072], ["Ga", 0.0, 0.0, 0.2072], ["Ga", 0.1667, 0.3333, 0.2072], ["Ga", 0.3333, 0.6667, 0.2072], ["Ga", 0.3333, 0.1667, 0.2072], ["Ga", 0.5, 0.5, 0.2072], ["Ga", 0.6667, 0.8333, 0.2072], ["Ga", 0.5, 0.0, 0.2072], ["Ga", 0.6667, 0.3333, 0.2072], ["Ga", 0.8333, 0.6667, 0.2072], ["Ga", 0.8333, 0.1667, 0.2072], ["N", 0.1667, 0.6667, 0.22], ["N", 0.3333, 1.0, 0.22], ["N", 0.1667, 0.1667, 0.22], ["N", 0.3333, 0.5, 0.22], ["N", 0.5, 0.8333, 0.22], ["N", 0.5, 0.3333, 0.22], ["N", 0.6667, 0.6667, 0.22], ["N", 0.8333, 1.0, 0.22], ["N", 0.6667, 0.1667, 0.22], ["N", 0.8333, 0.5, 0.22], ["N", 0.0, 0.8333, 0.22], ["N", 1.0, 0.3333, 0.22], ["H", 0.3333, 1.0, 0.2403], ["H", 0.1667, 0.1667, 0.2403], ["H", 0.3333, 0.5, 0.2403], ["H", 0.5, 0.8333, 0.2403], ["H", 0.6667, 0.6667, 0.2403], ["H", 0.6667, 0.1667, 0.2403], ["H", 0.8333, 0.5, 0.2403], ["H", 0.0, 0.8333, 0.2403], ["H", 1.0, 0.3333, 0.2403], ["Zr", 0.9829, 0.3644, 0.6927], ["O", 0.7211, 0.4426, 0.8947], ["O", 0.8026, 0.8067, 0.6496], ["Ba", 0.9944, 0.6341, 0.6312], ["O", 0.4055, 0.964, 0.7034], ["O", 0.6807, 0.8387, 0.597], ["O", 0.4905, 0.7213, 0.7985], ["O", 0.2313, 0.8209, 0.9624], ["O", 0.5077, 0.5174, 0.5984], ["O", 0.1669, 0.0171, 0.9197], ["Zr", 0.627, 0.6892, 0.8226], ["Ba", 0.7781, 0.6111, 0.6823], ["O", 0.5243, 0.195, 0.7455], ["O", 0.6613, 0.3503, 0.5957], ["Zr", 0.1846, 0.3762, 0.8871], ["O", 0.6928, 0.6924, 0.8975], ["Ba", 0.8166, 0.9796, 0.6929], ["Ba", 0.7674, 0.2371, 0.6213], ["O", 0.3439, 0.1806, 0.5964], ["O", 0.0357, 0.3907, 0.733], ["O", 0.1839, 0.8551, 0.5975], ["O", 0.4218, 0.2209, 0.8056], ["Ba", 0.1217, 0.6238, 0.8499], ["O", 0.5789, 0.8074, 0.849], ["Zr", 0.4982, 0.3295, 0.6225], ["Ba", 0.5817, 0.2156, 0.6895], ["O", 0.3085, 0.5416, 0.8603], ["O", 0.5945, 0.5231, 0.7989], ["O", 0.8161, 0.4962, 0.8375], ["Ba", 0.2814, 0.3787, 0.8174], ["O", 0.7415, 0.7436, 0.7176], ["O", 0.0393, 0.0935, 0.8035], ["Ba", 0.2045, 0.9696, 0.8046], ["O", 0.0842, 0.4341, 0.8111], ["O", 0.4053, 0.3944, 0.7559], ["Zr", 0.5055, 0.9057, 0.812], ["O", 0.7862, 0.1937, 0.705], ["O", 0.7453, 0.4315, 0.7754], ["Ba", 0.9825, 0.792, 0.7392], ["O", 0.6191, 0.0718, 0.8394], ["Ba", 0.8346, 0.3086, 0.9222], ["O", 0.2116, 0.0189, 0.7507], ["Zr", 0.4928, 0.6407, 0.8811], ["O", 0.6552, 0.9963, 0.9756], ["Zr", 0.8243, 0.5924, 0.8026], ["Zr", 0.3641, 0.9816, 0.7424], ["Ba", 0.0025, 0.996, 0.8796], ["O", 0.79, 0.0473, 0.8896], ["O", 0.4944, 0.8024, 0.9021], ["Zr", 0.1481, 0.1526, 0.9443], ["O", 0.9983, 0.5049, 0.9592], ["O", 0.4237, 0.9331, 0.7771], ["Ba", 0.007, 0.7404, 0.9346], ["O", 0.7834, 0.6707, 0.9618], ["O", 0.2136, 0.7698, 0.7329], ["Ba", 0.5612, 0.663, 0.7521], ["O", 0.0522, 0.7696, 0.6871], ["O", 0.5394, 0.1971, 0.642], ["O", 0.2974, 0.8173, 0.6508], ["O", 0.3331, 0.697, 0.5981], ["Ba", 0.133, 0.0909, 0.6268], ["Ba", 0.5647, 0.2688, 0.8535], ["Ba", 0.9034, 0.2159, 0.8321], ["O", 0.3324, 0.3056, 0.644], ["Zr", 0.2248, 0.7655, 0.6909], ["O", 0.8708, 0.4106, 0.666], ["O", 0.1677, 0.5651, 0.6833], ["O", 0.9255, 0.0405, 0.7441], ["O", 0.1813, 0.3405, 0.9635], ["Ba", 0.7902, 0.2302, 0.7546], ["O", 0.0696, 0.4614, 0.8943], ["Ba", 0.2467, 0.5823, 0.9425], ["Ba", 0.5802, 0.4573, 0.9363], ["O", 0.0403, 0.232, 0.6802], ["O", 0.9791, 0.0055, 0.9633], ["Ba", 0.1633, 0.5892, 0.7707], ["O", 0.6494, 0.2934, 0.9606], ["Zr", 0.8779, 0.9803, 0.7813], ["O", 0.4828, 0.6625, 0.976], ["O", 0.5547, 0.1089, 0.8936], ["Ba", 0.2452, 0.4706, 0.6316], ["Ba", 0.1725, 0.2352, 0.7305], ["O", 0.9802, 0.7335, 0.8816], ["O", 0.1308, 0.2394, 0.8574], ["Ba", 0.7206, 0.866, 0.9372], ["Zr", 0.7865, 0.6109, 0.8714], ["O", 0.1094, 0.2659, 0.5974], ["O", 0.8212, 0.7408, 0.8345], ["O", 0.8514, 0.6936, 0.5965], ["Zr", 0.3563, 0.872, 0.6139], ["O", 0.3343, 0.1942, 0.962], ["O", 0.9923, 0.4706, 0.5983], ["O", 0.0191, 0.6993, 0.7898], ["O", 0.6445, 0.5164, 0.6414], ["Zr", 0.7, 0.6929, 0.618], ["Zr", 0.6023, 0.9771, 0.8767], ["O", 0.7938, 0.7713, 0.7835], ["O", 0.5298, 0.014, 0.5959], ["O", 0.3306, 0.8547, 0.8301], ["O", 0.0787, 0.2137, 0.9132], ["Zr", 0.524, 0.3319, 0.7746], ["Ba", 0.4114, 0.0419, 0.937], ["O", 0.5634, 0.5454, 0.8528], ["O", 0.3763, 0.4797, 0.9076], ["O", 0.7347, 0.0253, 0.793]]}, "definitions": "The barrier for holes is the channel's valence edge less the insulator's, and that for electrons is the insulator's conduction edge less the channel's. By our own rule, the glass's valence edge passes over one filled level for every 20 anions, which in oxides usually puts it 0.2 to 0.7 eV under the highest, and with nitrogen can put it further. Its conduction edge passes over up to as many empty levels that are spread over fewer than ten atoms.", "run_times": ["r²SCAN and HSE06 on the channel's crystal (4 atoms): 11 s on 16 vCPUs (Intel Xeon).", "melt, quench and vibrations of the glass with PET-MAD, 6 runs (96 atoms): 1,481 to 2,166 s each on 4 vCPUs (AMD EPYC).", "r²SCAN relaxation of the glass in the DFT code, 6 runs (96 atoms): 141 to 1,249 s each on 16 vCPUs (AMD EPYC, Intel Xeon).", "levels of the glass in the DFT code, once with HSE06 and twice with dielectric-dependent PBE0, 6 runs (96 atoms): 298 to 543 s each on 16 vCPUs (AMD EPYC, Intel Xeon).", "melt and quench of the insulator on the channel with PET-MAD, 10 runs (273 atoms): 632 to 1,555 s each on 16 vCPUs (AMD EPYC, Intel Xeon).", "r²SCAN relaxation of the stack in the DFT code, 10 runs (363 atoms): 518 to 1,378 s each on 16 vCPUs (AMD EPYC, Intel Xeon)."]}